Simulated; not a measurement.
{"step": "CH2C(NH)NH2* → CH2C(N)NH2* + H*", "face": "NiSi(111)", "about": "Part of a network of reactions for the thermal atomic layer deposition of NiSi on itself. The slab was cut from the crystal at rev-vdW-DF2's lattice (a = 5.156, b = 3.364, c = 5.600 Å), and is 8.2 Å thick, with its lowest 57% of atoms held and Ni and Si outermost. In rev-vdW-DF2 it had the lowest surface energy, by only 1 to 3%, of 39 endings of 9 low-index faces that aren't polar, each in its smallest cell, at chemical potentials midway between those of the film's equilibria with its two neighbouring solids. In rev-vdW-DF2's tests of this slab with Cl, CO and an adatom, a finer k-mesh than the energies' moved an energy of adsorption by up to 0.01 eV (0.8%), a wider cell (where the site was the same) by 0.009 eV (0.7%), and more held layers by 0.03 eV (2.3%), where the percentages are of those energies' mean size.", "method": "Plane-wave PAW DFT in our DFT code. rev-vdW-DF2 made the structures and vibrations, from starts that learned potentials proposed, and r²SCAN+rVV10, optB88-vdW and RPBE are single points on those structures. optB88-vdW is close kin to rev-vdW-DF2, so their agreement shows little, and RPBE has no dispersion, so it binds large fragments too weakly. A star marks what is adsorbed. Each fragment is alone in its cell on a clean face, where a film that grows is crowded and rough. Energies are electronic, with no zero-point energy unless they say so. The slab is Ni42Si48, with its lowest 51 atoms held, in a cell of 1.16 nm² by 25 Å, with a dipole correction. Its k-mesh is 2×2 shifted for structures and 3×3 shifted for energies, which are extrapolated from a Gaussian smearing of 0.2 eV. Each energy had a search for lower electronic states. rev-vdW-DF2's also tested for a magnet, and the other methods have spin only where it found one. Wavenumbers are with the slab held still, so by the reduced mass the stretch of a bond to one of its atoms is too low, by up to about half where that atom is much the lighter. Reactants and products are each at their lowest found, and apart, from runs that aren't among those timed here. Atoms count as bonded within 1.22 times the sum of their covalent radii plus 0.1 Å, and hollows of different stacking aren't told apart.", "search": "The learned potential PET-MAD began 18 scans and 40 guesses with the bonds half made, and refined the lowest, which it also tried at 24 other places. Another learned potential climbed from 32 copies of the lowest tops. DFT tried 3 of the lowest paths, and a lower one may exist. Moves between sites and conformers are taken to be faster than the step. One calculator jumped between all these structures, which is the likely cause of any warning on its trajectory's energy.", "known_errors": ["Against 15 barriers of small molecules on Ru, Rh, Ir and NiAl, derived from measurements (three are those of functionals that match molecular beams, one of them RPBE), the mean absolute error was 0.41 eV (46% of the mean size) in rev-vdW-DF2, 0.50 (55%) in r²SCAN+rVV10, 0.35 (39%) in optB88-vdW and 0.16 (18%) in RPBE. On average rev-vdW-DF2 put the 7 from the gas 0.56 eV (77%) too low, the 5 splittings on the surface 0.29 eV (31%) too low and the 3 recombinations 0.28 eV (22%) too high. In rev-vdW-DF2, 29 differences between them of over 0.2 eV (0.87 on average) were 58% off, and 86% had the right sign. So rev-vdW-DF2 missed our pass mark (0.2 eV and 25%, with differences under 50% off and 85% right in sign). RPBE met it. Trends between faces are barely tested. No measured case had a halogen, a precursor or a large ligand, or was on Mo or a silicide.", "A random 162 steps were searched again on PET-MAD alone, about three times as hard and from another seed. In rev-vdW-DF2 its top was over 0.1 eV lower (about 14% of a typical barrier) in 24, and that much higher in 11. Only 10 of the lower ones were converged saddles that lead to the products, and those were at most 0.5 eV lower.", "As a test of the program alone, VASP made r²SCAN+rVV10 single points on the same structures for 1099 steps of smaller fragments without spin. Its barriers differed from our DFT code's by a mean 0.004 eV (0.6% of their mean size), and by at most 0.03."], "outcome": "The top is a saddle that was converged on DFT's forces, with a negative curvature along its mode. DFT relaxations from its two sides gave the structures before and after it. Those could stop at 0.05 eV/Å, so either may be a shelf and no true minimum.", "top_above_the_reactants_eV": {"rev-vdW-DF2": 1.12, "r²SCAN+rVV10": 1.21, "optB88-vdW": 1.11, "RPBE": 1.15, "range": "0.10 eV, 9% of their mean size (0.10 eV without RPBE)"}, "reaction_energy_eV": {"rev-vdW-DF2": -0.49, "r²SCAN+rVV10": -0.59, "optB88-vdW": -0.52, "RPBE": -0.39, "range": "0.20 eV, 40% of their mean size (0.10 eV without RPBE)", "signs": "agree"}, "rates": {"about": "By transition-state theory, at kT/h over the highest in free energy of the top and the two sides, with no tunnelling, diffusion or count of equivalent paths. Where two fragments meet, a constant is per site, and is to be multiplied by both coverages. The adsorbate's atoms vibrate harmonically on a rigid slab, with imaginary modes and those under 50 cm⁻¹ raised to that, which understates the entropy of what is loosely bound.", "°C": [200, 300, 400], "forward": {"rev-vdW-DF2_zero_point_change_to_the_top_eV": -0.21, "rev-vdW-DF2_prefactor_over_the_top_at_300_°C_per_s": "8.1e+12", "log10_rate_constant_per_s": {"rev-vdW-DF2": [3.1, 4.9, 6.1], "r²SCAN+rVV10": [2.1, 4.1, 5.5], "optB88-vdW": [3.2, 5.0, 6.2], "RPBE": [2.8, 4.6, 5.9], "range": [1.1, 0.9, 0.7], "range_without_RPBE": [1.1, 0.9, 0.7]}}, "backward": {"rev-vdW-DF2_zero_point_change_to_the_top_eV": -0.08, "rev-vdW-DF2_prefactor_over_the_top_at_300_°C_per_s": "1.2e+13", "log10_rate_constant_per_s": {"rev-vdW-DF2": [-3.3, -0.4, 1.7], "r²SCAN+rVV10": [-5.3, -2.1, 0.2], "optB88-vdW": [-3.4, -0.5, 1.6], "RPBE": [-2.5, 0.2, 2.2], "range": [2.8, 2.3, 2.0], "range_without_RPBE": [2.0, 1.7, 1.5]}}}, "in_rev-vdW-DF2": {"apart": {"CH2C(NH)NH2*": "C to 1 Si; N to 1 Si", "CH2C(N)NH2*": "C to 1 Si; N to 1 Ni and 1 Si", "H*": "H to 1 Si"}, "along_the_path": {"before": {"eV_against_the_top_on_the_structures_mesh": -1.09, "parting_N5–H6_Å": 1.03, "bonded": "C to 1 Si; N to 1 Si"}, "top": {"eV_against_the_top_on_the_structures_mesh": 0.0, "parting_N5–H6_Å": 1.56, "bonded": "C to 1 Si; N to 1 Si; H to 1 Si"}, "after": {"eV_against_the_top_on_the_structures_mesh": -0.35, "parting_N5–H6_Å": 2.64, "bonded": "C to 1 Si; N to 1 Si; H to 1 Si"}}, "at_the_top": {"bonds_to_the_slab_Å": {"C1–Si(s)": [1.97], "N5–Si(s)": [1.76], "H6–Si(s)": [1.69]}, "own_bonds_Å": {"C1–H2": 1.1, "C1–H3": 1.1, "C1–C4": 1.5, "C4–N5": 1.31, "C4–N7": 1.35, "N7–H8": 1.02, "N7–H9": 1.01}, "bader_charge_e": -1.36, "bader_charges_e": {"C1": -0.57, "H2": 0.01, "H3": 0.05, "C4": 1.07, "N5": -1.48, "H6": -0.16, "N7": -1.11, "H8": 0.41, "H9": 0.41}, "work_function_eV": {"clean": 4.92, "with_it": 4.24}, "largest_move_of_a_slab_atom_Å": 0.27, "wavenumbers_cm-1": "1058i 85 121 168 284 353 389 405 484 566 634 687 710 757 887 1046 1077 1089 1141 1330 1393 1498 1586 2953 3008 3442 3576", "structure_Å": "C1 0.00 0.00 1.80; H2 -0.43 0.89 2.28; H3 0.99 -0.19 2.24; C4 -0.87 -1.21 1.99; N5 -0.61 -2.41 1.52; H6 -1.95 -3.11 1.11; N7 -2.02 -1.01 2.68; H8 -2.73 -1.74 2.67; H9 -2.31 -0.07 2.93; Si(s) 0.43 0.34 -0.10; Si(s) 0.25 -2.77 0.03; Si(s) -2.92 -3.75 -0.12"}}, "run_times": ["a search for a fragment's poses with the learned potential PET-MAD (99 atoms): 738 s on 16 vCPUs (Intel Xeon).", "a search for a step's saddles with the learned potential PET-MAD (99 atoms): 978 s on 16 vCPUs (AMD EPYC).", "rev-vdW-DF2 search for a saddle and its ends in our DFT code, with the learned potential PET-MAD choosing the steps (99 atoms): 2,282 s on 16 vCPUs (Intel Xeon).", "rev-vdW-DF2 relaxation of a slab in our DFT code (90 atoms): 40 s on 16 vCPUs (AMD EPYC).", "rev-vdW-DF2 single point on a slab in our DFT code, with a search for lower electronic states, 3 runs (90 to 99 atoms): 27 to 413 s each on 16 vCPUs (AMD EPYC, Intel Xeon).", "r²SCAN+rVV10 single point on a slab in our DFT code, with a search for lower electronic states, 2 runs (90 to 99 atoms): 126 to 219 s each on 16 vCPUs (AMD EPYC).", "optB88-vdW single point on a slab in our DFT code, with a search for lower electronic states, 2 runs (90 to 99 atoms): 44 to 79 s each on 16 vCPUs (AMD EPYC, Intel Xeon).", "RPBE single point on a slab in our DFT code, with a search for lower electronic states, 2 runs (90 to 99 atoms): 29 to 118 s each on 16 vCPUs (AMD EPYC, Intel Xeon).", "searches for saddles and their ends with a learned potential, and not DFT (99 atoms): 33 s on one shared H100.", "rev-vdW-DF2 force constants of an adsorbate by finite differences in our DFT code, 2 runs (99 atoms): 652 to 817 s each on 16 vCPUs (AMD EPYC, Intel Xeon)."]}